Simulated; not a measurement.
{"material": "amorphous As₁₁Ge₅Se₈₄", "family": "selector and phase-change alloys", "design": {"base": "Se", "second": "Ge", "second_percent": 5, "third": "As", "third_percent": 11, "fourth": null, "fourth_percent": 0}, "nominal_atomic_percent": {"As": 11.0, "Ge": 5.0, "Se": 84.0}, "method": "One cell of this glass, which learned potentials quenched from the melt and DFT then relaxed. One cell's values scatter about the glass's. The melts were cooled under a load, which was chosen to bring six trial glasses near their measured densities. So fast a quench leaves more disorder than a real glass has, and the composition may really crystallise or unmix. VASP then calculated the cells in r²SCAN+rVV10 at one k-point, without spin. A cell counts as relaxed if no force is over 0.15 eV/Å. A learned potential proposes how the ions follow a strain or a field, and directions in which it slides are pinned. That can leave one cell's modulus a fifth too high. The moduli are Voigt's averages, an upper bound. Neighbours are counted within 0.4 Å of the sum of their covalent radii but not across four-membered rings, and their means are over the atoms. The mean bond length averages each kind of bond's median. The formation energy is from the elements' crystals and molecules, whose runs had their own cutoff and k-meshes, with no correction. The electrons' responses are plain r²SCAN's. The spectrum is of independent electrons on a finer mesh, with the empty bands raised by HSE06's shift. Tauc's line is fitted where α is 100,000 to 400,000 per cm. The index is at 1550 nm, from that spectrum alone. The index leaves out the defects' absorption, below the Tauc gap or under 0.25 eV in r²SCAN. A nearly gapless cell's index can be a fifth from the others'.", "check_against_measurements": {"summary": "Against measurements on chalcogenide films and glasses, this method's mean error, and its root-mean-square error in a change, were: density 3% low and 4% (32 cases, and 1 with no value); Young's modulus 14% low and 20% (32 cases); index 7% high and 11% (18 cases); dielectric constant κ 4% high and 24% (8 cases, and 2 with no value); Tauc gap 22% low and 29% (27 cases). Over amorphous materials of all sorts, they were 1% high and 2% for 50 bond lengths, and 1% high and 13% for 53 coordination numbers. Between like materials the Tauc gap did no better than predicting no change. There were too few cases to judge dielectric constant κ. No formation energy or thermal conductivity was compared.", "properties": {"density": {"bar": "met", "least_change_taken_as_resolved": "10%"}, "Young's modulus": {"bar": "missed, with an error in a change of 20%, against a bar of 13% and 44% for predicting no change", "least_change_taken_as_resolved": "22%"}, "refractive index": {"bar": "missed, with an error in a change of 11%, against a bar of 3.5% and 22% for predicting no change", "least_change_taken_as_resolved": "13%"}, "mean bond length": {"bar": "missed, with an error in a change of 2.7% among films, against a bar of 2% and 22% for predicting no change", "least_change_taken_as_resolved": "4%"}, "mean coordination number": {"bar": "missed, with an error in a change of 13% (15% among films), against a bar of 10% and 69% for predicting no change", "least_change_taken_as_resolved": "17%"}}, "failed": {"Tauc gap, between like materials": "an error in a change of 29%, against a bar of 9% and 24% for predicting no change"}}, "atoms_in_the_cell": {"As": 12, "Ge": 5, "Se": 87}, "density_g_per_cm3": 4.287, "youngs_modulus_gpa": 12.933, "mean_coordination": 2.212, "mean_bond_length_angstrom": 2.389, "formation_energy_ev_per_atom": 0.019, "static_dielectric_constant": 10.413, "refractive_index": 2.697, "tauc_gap_ev": 1.484, "bulk_modulus_gpa": 11.266, "shear_modulus_gpa": 4.941, "electronic_dielectric_constant": 7.797, "hse06_gap_between_levels_at_gamma_ev": 0.667, "failures": [], "structure_from_the_learned_potential": {"cubic_cell_side_angstrom": 14.716, "positions_angstrom": {"As": [[13.663, 10.426, 2.502], [4.896, 14.49, 4.07], [11.664, 6.963, 5.814], [0.734, 13.068, 3.981], [1.431, 8.119, 5.434], [13.873, 1.61, 11.928], [7.695, 7.666, 8.907], [14.417, 7.249, 14.661], [3.306, 7.29, 13.791], [14.614, 10.718, 14.085], [2.781, 3.022, 10.035], [0.153, 11.581, 8.834]], "Ge": [[8.425, 2.705, 12.107], [4.395, 8.164, 10.409], [9.721, 1.356, 14.583], [7.559, 9.764, 11.776], [5.31, 0.973, 11.756]], "Se": [[1.062, 0.451, 11.037], [0.568, 11.176, 5.346], [7.897, 13.911, 2.997], [12.99, 5.65, 13.484], [10.873, 7.775, 1.999], [13.659, 9.732, 7.82], [0.303, 8.675, 12.835], [12.448, 5.072, 1.02], [3.676, 12.201, 6.804], [3.904, 1.344, 8.726], [2.837, 6.148, 5.691], [1.069, 10.015, 1.366], [9.65, 13.705, 8.439], [8.877, 5.766, 13.532], [8.118, 4.895, 11.373], [1.702, 5.856, 0.081], [3.292, 14.304, 5.879], [11.37, 11.224, 10.633], [6.667, 10.666, 6.03], [10.655, 3.274, 8.508], [13.54, 12.186, 10.797], [8.315, 9.94, 9.547], [12.809, 0.215, 8.83], [10.345, 10.572, 6.68], [10.688, 2.103, 12.555], [6.577, 11.826, 12.372], [4.185, 14.253, 10.226], [7.554, 2.371, 14.315], [13.369, 14.659, 13.61], [8.971, 6.477, 1.888], [12.784, 2.763, 1.192], [12.167, 1.958, 7.341], [8.692, 11.399, 5.194], [5.45, 0.007, 13.929], [4.508, 4.116, 1.172], [9.56, 5.936, 6.4], [0.389, 0.303, 0.483], [1.461, 10.715, 10.695], [11.992, 4.276, 10.152], [2.913, 6.599, 11.392], [0.213, 7.208, 3.553], [10.983, 8.66, 4.171], [6.139, 7.882, 12.016], [4.075, 4.437, 8.51], [10.017, 13.064, 10.786], [8.691, 2.354, 5.129], [3.699, 10.429, 10.02], [11.332, 12.642, 7.29], [8.208, 7.866, 6.55], [2.887, 9.429, 4.065], [6.124, 7.888, 3.56], [9.576, 13.687, 14.445], [6.215, 4.771, 4.523], [2.393, 2.524, 4.655], [0.417, 3.214, 13.255], [5.396, 10.004, 0.714], [6.533, 3.995, 2.325], [8.738, 0.037, 5.051], [7.424, 1.144, 10.644], [4.445, 12.555, 2.705], [14.248, 6.923, 10.157], [12.61, 8.461, 9.49], [12.454, 10.259, 0.338], [2.33, 5.945, 8.02], [9.847, 13.023, 1.933], [14.393, 14.665, 5.501], [13.892, 4.996, 8.895], [6.453, 2.834, 5.828], [12.121, 5.034, 4.481], [3.911, 7.64, 2.825], [3.675, 13.093, 13.83], [3.63, 1.515, 2.942], [7.286, 8.429, 1.585], [9.134, 9.459, 13.535], [13.484, 12.81, 2.544], [14.463, 5.162, 4.607], [1.949, 1.572, 13.973], [0.161, 1.856, 4.26], [0.443, 0.478, 8.718], [5.184, 5.894, 14.413], [5.38, 7.772, 8.278], [10.658, 2.093, 1.915], [4.22, 3.073, 11.986], [10.311, 7.486, 12.944], [5.868, 12.216, 7.666], [6.915, 11.57, 14.696], [2.733, 13.313, 1.225]]}}, "structure_relaxed_by_dft": {"cubic_cell_side_angstrom": 14.66, "positions_angstrom": {"As": [[13.631, 10.35, 2.42], [4.783, 14.38, 4.028], [11.687, 6.867, 5.795], [0.704, 13.02, 4.022], [1.269, 7.963, 5.396], [13.922, 1.767, 11.85], [7.73, 7.574, 8.852], [14.381, 7.242, 14.526], [3.332, 7.228, 13.672], [14.64, 10.684, 13.93], [2.825, 2.986, 10.061], [0.197, 11.544, 8.858]], "Ge": [[8.482, 2.613, 12.115], [4.41, 8.029, 10.343], [9.822, 1.232, 14.558], [7.56, 9.697, 11.734], [5.358, 0.907, 11.741]], "Se": [[1.139, 0.525, 10.987], [0.556, 11.186, 5.481], [7.768, 13.93, 2.911], [12.988, 5.645, 13.265], [10.759, 7.777, 2.069], [13.595, 9.687, 7.929], [0.38, 8.652, 12.685], [12.19, 5.092, 0.792], [3.68, 12.27, 6.891], [3.873, 1.302, 8.712], [2.963, 6.256, 5.608], [1.099, 9.891, 1.269], [9.597, 13.778, 8.451], [8.807, 5.728, 13.425], [8.066, 4.797, 11.342], [1.749, 5.901, 0.171], [3.218, 14.347, 5.872], [11.39, 11.28, 10.646], [6.563, 10.703, 5.948], [10.436, 3.168, 8.445], [13.57, 12.246, 10.835], [8.319, 9.875, 9.514], [12.839, 0.231, 8.797], [10.179, 10.565, 6.693], [10.767, 2.119, 12.567], [6.559, 11.772, 12.306], [4.224, 14.131, 10.228], [7.622, 2.229, 14.316], [13.379, 0.052, 13.474], [8.741, 6.652, 2.041], [12.794, 2.848, 1.148], [12.178, 2.071, 7.408], [8.617, 11.259, 5.042], [5.414, 14.605, 13.939], [4.544, 4.03, 1.1], [9.542, 5.873, 6.318], [0.397, 0.355, 0.483], [1.637, 10.801, 10.685], [11.5, 4.575, 10.039], [2.922, 6.459, 11.322], [0.225, 7.101, 3.382], [10.984, 8.665, 4.22], [6.152, 7.814, 11.982], [4.021, 4.248, 8.294], [9.979, 13.062, 10.802], [8.65, 2.184, 5.395], [3.741, 10.265, 9.763], [11.186, 12.633, 7.263], [8.198, 7.791, 6.482], [2.539, 9.598, 4.175], [5.903, 7.858, 3.609], [9.691, 13.498, 14.428], [6.214, 4.717, 4.572], [2.313, 2.509, 4.549], [0.563, 3.277, 13.232], [5.47, 9.922, 0.688], [6.512, 3.943, 2.354], [8.497, 14.546, 5.077], [7.482, 1.063, 10.635], [4.286, 12.374, 2.768], [14.133, 6.753, 10.156], [12.574, 8.445, 9.639], [12.465, 10.223, 0.259], [2.331, 5.874, 7.898], [9.825, 13.023, 2.04], [14.277, 14.619, 5.487], [13.53, 4.922, 8.815], [6.384, 2.769, 5.857], [12.003, 4.991, 4.37], [3.758, 7.908, 2.762], [3.617, 12.976, 13.758], [3.517, 1.447, 2.847], [7.34, 8.727, 1.863], [9.136, 9.43, 13.501], [13.43, 12.735, 2.523], [14.37, 5.005, 4.285], [2.041, 1.6, 13.976], [0.068, 1.82, 4.155], [0.52, 0.586, 8.663], [5.236, 5.888, 14.396], [5.415, 7.614, 8.224], [10.814, 1.93, 1.958], [4.366, 3.061, 11.949], [10.313, 7.444, 12.935], [5.919, 12.339, 7.582], [6.892, 11.593, 14.635], [2.66, 13.21, 1.201]]}}, "run_times": ["melt and quench on a learned NEP in LAMMPS, and an anneal on PET-MAD-S 1.6, 6 runs (97 to 104 atoms): 805 to 894 s each on 4 vCPUs (AMD EPYC).", "r²SCAN+rVV10 relaxation in VASP, 6 runs (97 to 104 atoms): 435 to 1,487 s each on 16 vCPUs (AMD EPYC, Intel Xeon).", "r²SCAN response to a field in VASP, 4 runs (97 to 104 atoms): 1,199 to 3,640 s each on 16 vCPUs (AMD EPYC, Intel Xeon).", "r²SCAN+rVV10 force constants in VASP, 4 runs (97 to 104 atoms): 363 to 674 s each on 16 vCPUs (AMD EPYC, Intel Xeon).", "r²SCAN+rVV10 elastic constants in VASP, 6 runs (97 to 104 atoms): 685 to 1,246 s each on 16 vCPUs (AMD EPYC, Intel Xeon).", "HSE06 levels in VASP, 4 runs (97 to 104 atoms): 253 to 262 s each on 16 vCPUs (AMD EPYC, Intel Xeon).", "r²SCAN optical spectrum in VASP, 4 runs (97 to 104 atoms): 484 to 869 s each on 16 vCPUs (AMD EPYC, Intel Xeon)."]}